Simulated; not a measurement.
{"formula": "C9H9BN6O3", "space_group": "P6_3/m", "property": "electric field gradients and quadrupole couplings", "method": {"name": "r²SCAN+rVV10", "program": "dft", "known_error": "In our tests on 74 crystals, 83 quadrupole couplings of various elements lay typically 10% from the measured ones, and within 25% four times in five, though small ones can be far off."}, "notes": ["The gradients are for atoms at rest. Vzz is the tensor's principal value of largest size. A coupling is the size of eQVzz/h, for the isotope's tabulated quadrupole moment Q (Stone, IAEA, INDC(NDS)-0833, 2021). A site's number counts its element's sites in the structure's order.", "Our tests had no ²H, and no ¹⁴N in a molecule. Where water or a CH₃, NH₃ or NH₄ group turns, a measured coupling is an average, and can be far smaller.", "The remaining notes are on the crystal's structure and ground state.", "A measured crystal that otherwise matches it is reported with a distortion to a lower symmetry, which the calculated one lacks.", "In a crystal of molecules, the gap in r²SCAN+rVV10 was typically 35 to 45% narrower than by G₀W₀ in our tests."], "caution": "Some of these results are doubtful; see the notes after them.", "values": {"sites": {"C1": {"Vzz_1e21_V_per_m2": -1.91, "asymmetry": 0.01}, "C2": {"Vzz_1e21_V_per_m2": -3.03, "asymmetry": 0.81}, "C3": {"Vzz_1e21_V_per_m2": 1.76, "asymmetry": 0.04}, "H1": {"Vzz_1e21_V_per_m2": 2.66, "asymmetry": 0.13, "isotope": "2H", "quadrupole_coupling_size_MHz": 0.184, "highest_NQR_line_MHz": 0.144}, "H2": {"Vzz_1e21_V_per_m2": 3.0, "asymmetry": 0.09, "isotope": "2H", "quadrupole_coupling_size_MHz": 0.207, "highest_NQR_line_MHz": 0.16}, "H3": {"Vzz_1e21_V_per_m2": 3.01, "asymmetry": 0.09, "isotope": "2H", "quadrupole_coupling_size_MHz": 0.208, "highest_NQR_line_MHz": 0.161}, "B": {"Vzz_1e21_V_per_m2": 2.49, "asymmetry": 0.0, "Vzz_axis": "along c", "isotope": "11B", "quadrupole_coupling_size_MHz": 2.44, "highest_NQR_line_MHz": 1.22}, "O": {"Vzz_1e21_V_per_m2": 9.9, "asymmetry": 0.31, "isotope": "17O", "quadrupole_coupling_size_MHz": 6.13, "highest_NQR_line_MHz": 1.81}, "N1": {"Vzz_1e21_V_per_m2": -6.45, "asymmetry": 0.51, "isotope": "14N", "quadrupole_coupling_size_MHz": 3.19, "highest_NQR_line_MHz": 2.8}, "N2": {"Vzz_1e21_V_per_m2": -6.09, "asymmetry": 0.26, "isotope": "14N", "quadrupole_coupling_size_MHz": 3.01, "highest_NQR_line_MHz": 2.45}}}, "structure": {"cell": {"a": 10.037, "c": 6.119}, "sites": [["C", "6h", 0.2988, 0.1072, 0.25], ["C", "6h", 0.367, 0.2636, 0.25], ["C", "6h", 0.5386, 0.1866, 0.25], ["H", "6h", 0.0191, 0.6757, 0.25], ["H", "6h", 0.1411, 0.4644, 0.25], ["H", "6h", 0.1776, 0.0234, 0.25], ["B", "2c", "1/3", "2/3", 0.25], ["O", "6h", 0.2543, 0.5094, 0.25], ["N", "6h", 0.4063, 0.0595, 0.25], ["N", "6h", 0.5233, 0.3151, 0.25]], "relaxed_in": "r²SCAN+rVV10", "starting_structure": "a measured one from the Crystallography Open Database"}, "ground_state": {"method": "r²SCAN+rVV10", "program": "dft", "energy_above_hull_meV_per_atom": 195, "magnetic_order": "none"}, "notes_on_the_results": {"notes": ["By Löwdin's projections, B's p orbital along the axis of Vzz holds 0.57 electrons, and the two across it 0.60 each on average. These counts move charge from anions to cations, so they compare only between sites with like neighbours, and to about 0.03 electron. In our tests an imbalance of under 0.2 electron followed the gradient poorly.", "Where the asymmetry is near 1, Vzz's sign and axis say little.", "The remaining notes are on the crystal's structure and ground state.", "Its volume ends 5% smaller than in the measured structure from which it began. The calculation leaves out thermal and zero-point expansion.", "The crystal's relaxation began in space group P-3 with 56 atoms in the primitive cell, and ended within 0.03 Å of the higher symmetry of space group P6_3/m."]}, "run_times": {"this_property": ["r²SCAN+rVV10 single point with electric field gradients (56 atoms, 72 k-points): 14 s on 16 vCPUs (AMD EPYC).", "r²SCAN+rVV10 single point (56 atoms, 72 k-points): 19 s on 16 vCPUs (Intel Xeon).", "Together these used 8.8 vCPU-minutes."]}}